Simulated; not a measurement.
{"formula": "RbTmO2", "space_group": "R-3m", "property": "point defect", "of": {"defect": "Zr on Tm's site"}, "method": {"name": "r²SCAN supercell at one k-point, searched from several starting structures in PBEsol, corrected for its size, and set against HSE06's band edges", "program": "VASP 6.6.1, with our DFT code for the band edges and the permittivity, and pydefect 0.10.1 for the correction"}, "notes": ["Charges from +1 to −1 were calculated, in a supercell of 48 atoms whose images lie 9.6 Å apart. There, at one mean-value k-point, away from Γ, VASP relaxed ten defect structures with PBEsol, and then, with r²SCAN, the best at each charge that the defect held. A relaxation stops, often at its first step in the second functional, once it is predicted to gain under 4 meV more in the first or 8 meV in the second, and that gain is counted. One that runs out of steps may have up to 50 meV left. The size correction (after Kumagai and Oba) uses a static permittivity of 9.8 to 15.9 by axis.", "Aligned by the mean electrostatic potential, HSE06's valence-band top lies 0.73 eV below r²SCAN's, and its conduction-band bottom 0.29 eV above r²SCAN's, whose gap is 4.14 eV with the supercell's settings. The 4f electrons of Tm are held in the core, so any band edge, level or trapping that they would bring is left out. Unless it is said below, a deep level stays put while those edges move, so its depth changes by that edge's shift.", "The remaining notes are on the crystal's structure and ground state.", "Tm is calculated as trivalent, with its 4f electrons held in the core, so their moment and levels are left out. Its PAW file is pslibrary's, regenerated with an added f projector that was set by agreement with VASP.", "Tm's empty 4f level may really lie below the conduction band, and narrow the gap.", "The gap in r²SCAN is usually too narrow, unless a real 4f level lies inside it."], "caution": "Some of these results are doubtful; see the notes after them.", "values": {"host_band_gap_eV": 5.16, "stable_charges": [1, 0], "further_charges_may_be_stable": true, "transition_levels": [{"charges": "+1/0", "above_valence_band_eV": 4.51, "below_conduction_band_eV": 0.65, "kind": "electron localised at the defect"}], "formation_energy_with_fermi_level_at_valence_band_top_eV": {"+1": -3.35, "0": 1.17}, "formation_energy_with_fermi_level_in_mid_gap_eV": -0.77, "growth_for_these_energies": {"favours_the_defect": "most", "chemical_potentials_from_elements_at_0_K_eV": {"Zr": -3.33, "Tm": -3.71}, "in_equilibrium_with": ["elemental Rb", "solid Tm₂O₃ from the Materials Project", "solid Rb₂ZrO₃ from the Materials Project"]}, "unpaired_electrons_outside_4f_shells": {"+1": 0, "0": 1}, "capture_of_a_carrier": {"charge_before": 0, "captures": "hole", "zero_phonon_line_eV": 4.51, "relaxation_energy_eV": 0.99, "mean_phonon_energy_meV": 60, "huang_rhys_factor": 16.6, "classical_barrier_to_nonradiative_capture_eV": 3.12, "emission_peak_if_radiative_eV": 3.52, "emission_width_at_300_K_eV": 0.63}}, "structure": {"cell": {"a": 3.413, "c": 19.455}, "sites": [["Rb", "3a", 0, 0, 0], ["Tm", "3b", 0, 0, 0.5], ["O", "6c", 0, 0, 0.2244]], "relaxed_in": "r²SCAN", "starting_structure": "a measured one from the Crystallography Open Database"}, "ground_state": {"method": "r²SCAN", "program": "our DFT code", "energy_above_hull_meV_per_atom": 0, "magnetic_order_without_4f_moments": "none"}, "notes_on_the_results": {"notes": ["At the level (+1/0) the electron is localised on a single Zr (one with 6 O neighbours). Its energy is taken from the orbital that it fills, in the distorted cell with that orbital empty, since r²SCAN would spread it out, and moves with the conduction-band bottom from r²SCAN to HSE06. It isn't known whether the defect can turn negative, since no starting structure put a second electron into the first one's distortion.", "At a charge of +1, it has 6 O at 2.15 Å, where Tm had 6 O at 2.27 Å. At a charge of 0 the defect has the localised electron. 64% of its orbital is on one Zr. The Zr's 6 bonds to O, of 2.15 Å, lengthen by between 0.05 and 0.10 Å.", "At a charge of 0 the defect can capture a hole from the valence-band top, which frees 4.51 eV. The atoms then move, by 1.6 amu^½ Å in mass-weighted distance, and give 0.99 eV to phonons, so the emission peaks at 3.52 eV. Of that relaxation, 0.46 eV is the correction for the cell's size, mostly for the ions' polarisation beyond it. The motion and its forces are only those within the cell. By the forces that set off that motion, the phonons' mean energy is 60 meV, and so the Huang–Rhys factor is 17. That makes the band 0.57 eV wide at half its height in the cold, and 0.63 eV at 300 K. The two states' parabolas cross 3.1 eV up, which is the classical barrier to capture without light. Any error in HSE06's gap passes into these energies. Stiff modes rule the phonons' mean energy, so the Huang–Rhys factor is a lower bound. This isn't the light of a transition within Zr's own d or f shells, which wasn't calculated. The hole is taken from its band's edge, though by this method it first traps itself in this crystal, by 0.49 eV, which would lower the zero-phonon line by as much. In our tests in GaN, this method's emission peaks were 0.15 to 0.9 eV too low.", "Where Zr has a partly filled d or f shell, its levels are less sure, since r²SCAN misplaces such a shell. At a charge of −1 the extra electrons spread widely from each of the search's usual starting structures that settled in PBEsol, whose conduction band lies too low. So four distorted starting structures were relaxed again at a k-point where that band lies 0.32 eV higher. None gave a settled structure with those electrons localised in the gap. A DX centre isn't ruled out.", "O₂ is taken as no richer than at 1000 K and 1 bar, and all else is at 0 K. With the Fermi level less than 3.35 eV above the valence-band top its energy is below zero, so it would form until it had pushed the Fermi level back.", "Only the nearest neighbours are listed, so longer bonds may be left out. HSE06 often makes so wide a gap too narrow, by a few tenths of an eV or, in the widest, by over 2 eV, so levels may lie further from one edge or both than is given, and one just inside the true gap may be missed. The edges' error also passes into the formation energies of charged states, and of those with a shallow or localised carrier.", "Another form of this crystal is 2 meV per atom lower, so this one may be unstable to a distortion that this supercell can't hold."], "on_the_method": {"known_error": "Twenty donors' levels were 0.15 eV from measured ones on average, but the seven deeper than 0.1 eV were 0.4 off and the worst 1.4; formation energies were 0.5 eV off for Schottky and Frenkel pairs, nearly all in halides, and a like calculation of neutral oxygen vacancies was 0.8 eV off."}}, "run_times": {"this_property": ["Our DFT code, r²SCAN single point (4 atoms, 196 k-points): 5 s on 4 vCPUs (Intel Xeon).", "Our DFT code, HSE06 single point with band energies (4 atoms, 100 k-points, bands at 1 k-point): 30 s on 16 vCPUs (Intel Xeon).", "Our DFT code, r²SCAN single point with band energies (4 atoms, 432 k-points, bands at 4 k-points): 6 s on 4 vCPUs (Intel Xeon).", "Our DFT code, r²SCAN DFPT Γ-point phonons, permittivity and Born charges with their ground state (4 atoms, 196 k-points, 256-point k-mesh for the field's response in a reduced basis, 672-point k-mesh for the sum of the electric susceptibility): 2.7 min on 4 vCPUs (Intel Xeon).", "pydefect, finite-size charge corrections, 14 runs: 2 to 4 s each on 4 vCPUs (AMD EPYC), summing to 35 s.", "Its runs, timed or not, include those on the perfect crystal, and any on an element, but not those behind its hull of competing phases."]}}